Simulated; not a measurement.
{"formula": "Hg4CdF12", "space_group": "I4/mmm", "property": "relaxed structure and formation energy", "method": {"name": "r²SCAN", "program": "dft", "known_error": "On oxides and halides in our tests, it missed measured formation enthalpies by 0.07 eV per atom and volumes by 1% on average. Its competing phases and elements may have used any of our builds. Put on one zero, their energies agreed within 0.13 meV per atom in nine of ten, but about one magnetic run in fifty ended in another state."}, "notes": ["A learned potential took the relaxation's first steps, and DFT finished it. No distortion of lower symmetry was looked for, except any that an order of spins or orbitals brings, so the crystal may be unstable against one.", "The values with spin–orbit coupling rest on a further run, with no atom moved. All the others leave it out.", "The hull is built from a list of measured and predicted phases of these elements, in the same method. Most of those were relaxed by a learned potential and then loosely by DFT, which in a few left the potential's cell as it was.", "The states at the Fermi level are averaged over about 0.1 eV.", "A label such as F1 counts that element's sites, in the structure's order.", "The formation energy is relative to solid Hg, hcp Cd and F₂ molecules.", "Our list of phases has no other structure of this formula, so none was compared."], "caution": "Some of these results are doubtful; see the notes after them.", "structure": {"cell": {"a": 8.596, "c": 8.166}, "sites": [["Hg", "8f", 0.25, 0.25, 0.25], ["Cd", "2a", 0, 0, 0], ["F", "8h", 0.3005, 0.3005, 0], ["F", "16n", 0, 0.2224, 0.1706]], "relaxed_in": "r²SCAN", "before_relaxation": {"source": "a calculated one from the Alexandria database", "space_group": "I4/mmm", "cell": {"a": 8.736, "c": 8.292}, "sites": [["Hg", "8f", 0.25, 0.25, 0.25], ["Cd", "2a", 0, 0, 0], ["F", "8h", 0.3027, 0.3027, 0], ["F", "16n", 0, 0.2232, 0.1706]]}}, "values": {"formation_energy_eV_per_atom": -1.544, "energy_above_hull_meV_per_atom": 64, "cohesive_energy_eV_per_atom": 2.34, "band_gap_eV": 0.0, "states_at_fermi_level_per_eV_per_atom": 0.31, "unenhanced_sommerfeld_coefficient_mJ_per_K2_per_mol_of_atoms": 0.73, "density_g_per_cm3": 6.29, "volume_Å3_per_atom": 17.75, "magnetic_order": "none", "formation_energy_with_spin_orbit_eV_per_atom": -1.544, "band_gap_with_spin_orbit_eV": 0.0, "states_at_fermi_level_with_spin_orbit_per_eV_per_atom": 0.31, "dimensions_of_bonding": 3, "is_polar": false, "nearest_neighbours_Å": {"Hg–F": 2.13, "Cd–F": 2.37}, "neighbours": {"Hg": "6 F (2 at 2.13 and 4 at 2.26 Å) [HgF₆ octahedron, angles 74 to 106°]", "Cd": "8 F at 2.37 Å [CdF₈ cube]", "F1": "2 Hg at 2.13 Å (147° apart)", "F2": "2 Hg at 2.26 Å and 1 Cd at 2.37 Å"}, "shortest_distances_of_other_pairs_Å": {"Hg–Cd": 3.66}, "lowest_mixture_of_other_formulas": [{"formula": "HgF2", "space_group": "Fm-3m", "share_of_atoms": 0.529, "formation_energy_eV_per_atom": -1.614, "structure_is_from": "the Materials Project"}, {"formula": "HgF4", "space_group": "P2_1/c", "share_of_atoms": 0.294, "formation_energy_eV_per_atom": -1.067, "structure_is_from": "our own calculations"}, {"formula": "CdF2", "space_group": "Fm-3m", "share_of_atoms": 0.176, "formation_energy_eV_per_atom": -2.495, "structure_is_from": "the Materials Project"}], "energy_above_that_mixture_meV_per_atom": 64}, "notes_on_the_results": {"notes": ["Through its 6 F, Hg shares edges with 2 Cd, and corners with 6 Hg (Hg–F–Hg 144 to 147°). Through its 8 F, Cd shares edges with 8 Hg.", "The relaxed crystal is itself among the listed phases, one from Alexandria.", "No lower state came from starting with parallel or opposed spins.", "Its Fermi level lies about 0.6 eV below a gap of about 1.6 eV, with 2 holes between them for every 17 atoms.", "By the formula's charges, there are holes on its Hg or its anions, which r²SCAN may spread too far. So the real crystal may have moments or a gap, as most other salts with such holes do in our calculations."]}, "run_times": {"relaxation_and_ground_state": ["The learned potential PET-MAD, first guess at the structure, which DFT may not use (17 atoms): 14 s on 4 vCPUs (Intel Xeon).", "r²SCAN single point, 6 runs (17 atoms): from 14 s (4×4×4 k-mesh, light settings) to 33 s (4×4×4 k-mesh, spin-polarised, light settings) on 4 vCPUs (Intel Xeon), summing to 2.1 min.", "r²SCAN single point, 5 runs: from 10 s (17 atoms, 7×7×7 k-mesh) to 17 s (34 atoms, 32 k-points, spin-polarised, light settings) on 16 vCPUs (Intel Xeon), summing to 69 s.", "r²SCAN relaxation (17 atoms, 5×5×5 k-mesh, 7 steps): 9 s on 16 vCPUs (Intel Xeon).", "r²SCAN single point with band energies (17 atoms, 192 k-points, bands at 95 k-points): 13 s on 16 vCPUs (Intel Xeon).", "r²SCAN single point with density of states (17 atoms, 4×4×4 k-mesh, 8×8×8 k-mesh for the density of states): 13 s on 16 vCPUs (Intel Xeon).", "r²SCAN+SOC single point with density of states (17 atoms, 4×4×4 k-mesh, 8×8×8 k-mesh for the density of states): 24 s on 16 vCPUs (Intel Xeon).", "Together these used 44 vCPU-minutes."]}}